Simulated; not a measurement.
{"material": "KSbO₃/PbZr₀.₂₅Hf₀.₇₅O₃ on PrScO₃(001)", "family": "junctions of perovskite oxides", "design": {"substrate": "PrScO3", "face": "001", "first": "KSbO3", "second": "PbZr0.25Hf0.75O3"}, "method": "PAW at 520 eV. Each layer is relaxed in r²SCAN as a strained bulk crystal. Its band edges are those of a dielectric-dependent hybrid, which is PBE0 with its share of exact exchange set once to the inverse of the layer's electronic permittivity in r²SCAN. r²SCAN adds the shifts from a finer k-mesh and from spin–orbit coupling. The potentials at the atoms of an r²SCAN superlattice line up the two layers, whose middles are held while the interfaces relax, and the barriers are the mean of its two interfaces'.", "check_against_measurements": {"summary": "The barrier for holes was compared with five measured junctions (Schafranek et al., 2011; Treske et al., 2015; Baniecki et al., 2017; Kim et al., 2019; Hoffmann et al., 2026), which are too few for a verdict. Two of the five are photoemission values that their authors think 0.3 and 0.4 eV too small, and two more junctions were left out since laboratories disagree. Its mean error was 0.58 eV in a value, more than the measured values' mean size of 0.34 eV, and 0.43 eV in a change between two junctions, which beats predicting no change (0.73 eV) only through one of the five. Two barriers calculated as 1.1 eV were measured as 0.16 and 0.30 eV, and one calculated as −0.54 eV as 0.15 eV. HSE06, which hadn't been chosen beforehand, did better on the same five, with 0.37 eV in a value and 0.16 eV in a change. The barrier for electrons did worse than predicting no change, with a mean error of 1.2 eV on six junctions, whose values were derived from valence offsets and gaps, or from tunnelling fits that their authors call underestimates (Kim et al., 2017 and 2019; Cho et al., 2021). Alloys and the gaps are unchecked.", "properties": {"barrier for holes": {"bar": "missed, with too few cases, an error in a change of 0.43 eV, against a bar of 0.35 and 0.73 for predicting no change, and an error in a value of 0.58 eV, against a bar of 0.17", "least_change_taken_as_resolved": "0.75 eV"}}, "failed": {"barrier for electrons": "an error in a change of 0.83 eV, against a bar of 0.13 and 0.27 for predicting no change"}}, "no_result": "A layer has next to no gap in r²SCAN, so it has no permittivity to set the hybrid by.", "run_times": ["r²SCAN relaxation of a strained layer in the DFT code, 4 runs (20 atoms): 37 to 141 s each on 16 vCPUs (Intel Xeon).", "r²SCAN bands and permittivity of a strained layer in the DFT code, with no result: 15 s on 16 vCPUs (Intel Xeon).", "r²SCAN relaxation of the superlattice (120 atoms): 348 s on 16 vCPUs (AMD EPYC).", "r²SCAN bands and permittivity of a strained layer in the DFT code (20 atoms): 371 s on 16 vCPUs (Intel Xeon)."]}